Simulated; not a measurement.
{"formula": "ZnMn2F6", "space_group": "P4_2/mnm", "property": "orbital make-up of the electronic states", "method": {"name": "r²SCAN+U (U = 1.7 eV on Mn), with Löwdin's projections of the states", "program": "our DFT code", "known_error": "In our tests on eleven compounds of Cr to Ni, VASP's U, which acts on other orbitals than our DFT code's, gave the d states 1 to 9 points more of the valence edge, in one made the lowest empty state another band's, and moved the d states' centre up by up to 0.4 eV and the anion's p down by up to 0.6 in the five where those were compared, while another choice of orbitals often changes a share by 10 to 60% of itself."}, "notes": ["Our DFT code projects the states on free atoms' orbitals, made orthogonal by Löwdin's method, and our own script averages over energy, so counts and shares are approximate.", "A shell's centre is the mean energy of the middle 80% of its filled states, over all its element's atoms, and its marks are the means around their 10% and 90% points. Its count includes its share of the bonds, so a formally empty shell has one too.", "What a shell has below the lowest energy that is counted, as in the 2s bands of N, O and F, is left out, so its count can be short.", "In our tests against measurement (in arXiv:1505.05245 and arXiv:2007.11150), r²SCAN put the d states of Zn and Cd 1.6 to 3.2 eV too high.", "Energies are from the valence-band top, and states are counted down to −12 eV, or −17 for Zn 3d. A shell may have gaps between its marks, so its centre is a mean and needn't be a level. Weight in a distant band can pull a mark far out, and the centre too.", "The U lowers the filled states of the shell that it acts on and raises the empty ones, so these figures depend on its size.", "The shares of the highest filled and the lowest empty state are means over any states that are degenerate with them. Those within 0.3 eV can differ, since a flatter band nearby can outweigh that state.", "The remaining notes are on the crystal's structure and ground state.", "In our tests on five chlorides and bromides, the gap in r²SCAN with a U was up to 1.5 eV too narrow. We have tested no fluoride, whose gap may be several eV too narrow.", "r²SCAN+U can choose the wrong magnetic order, or give one to a crystal that really has none."], "caution": "Some of these results are doubtful; see the notes after them.", "values": {"filled_shells": {"Zn 3d": {"electrons_per_atom": 10.0, "centre_eV": -4.52, "lower_mark_eV": -6.2, "upper_mark_eV": -2.6}, "Mn 3d": {"electrons_per_atom": 5.1, "centre_eV": -1.67, "lower_mark_eV": -5.0, "upper_mark_eV": -0.2}, "F 2p": {"electrons_per_atom": 5.8, "centre_eV": -4.45, "lower_mark_eV": -6.2, "upper_mark_eV": -2.6}}, "shares_within_0.3_eV_of_the_valence_band_top_percent": {"Mn 3d": 69, "F 2p": 27, "Zn 3d": 1, "the rest": 2}, "shares_within_0.3_eV_of_the_conduction_band_bottom_percent": {"F 2p": 3, "the rest": 97}, "shares_of_the_highest_filled_state_percent": {"Mn 3d": 67, "F 2p": 30, "Zn 3d": 1, "the rest": 2}, "shares_of_the_lowest_empty_state_percent": {"F 2p": 1, "the rest": 99}}, "structure": {"cell": {"a": 4.827, "c": 9.751}, "sites": [["Zn", "2a", 0, 0, 0], ["Mn", "4e", 0, 0, 0.3337], ["F", "4f", 0.2968, 0.2968, 0], ["F", "8j", 0.3077, 0.3077, 0.3392]], "relaxed_in": "r²SCAN+U (U = 1.7 eV on Mn)", "starting_structure": "a calculated one from the Alexandria database"}, "ground_state": {"method": "r²SCAN+U", "program": "our DFT code", "energy_above_hull_meV_per_atom": 3, "magnetic_order": "antiferromagnetic"}, "notes_on_the_results": {"notes": ["The rest of the states lies in shells that aren't named, such as most elements' outer s, or in no orbital, as between the atoms. At the conduction-band bottom it is so large that the named shells are a poor description. Most metals' empty p shells aren't projected on, so their neighbours' counts and shares take in part of that weight."]}, "run_times": {"this_property": ["Our DFT code, r²SCAN+U single point with density of states (18 atoms, 75 k-points, 864-point k-mesh for the density of states, spin-polarised): 59 s on 16 vCPUs (AMD EPYC)."]}}